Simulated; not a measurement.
{"formula": "ZnSb", "space_group": "Pbca", "property": "sound speeds, the Debye temperature, and rough estimates of the thermal conductivity", "method": {"name": "Christoffel's equation for sound, starting from the crystal as relaxed in rev-vdW-DF2", "program": "VASP 6.6.1", "run_in": "rev-vdW-DF2", "by_quantity": ["Debye temperature, longitudinal speed of sound, transverse speed of sound: rev-vdW-DF2, from the elastic constants"], "in_general": "The elastic constants, from strained cells in the ground state's own method, give the speeds and the Debye temperature. Cahill's model gives the conductivity of a glass, and Slack's formula a rough one for the crystal, with no scattering calculated and the anharmonicity guessed from Poisson's ratio. In our test on 51 measured crystals, with r²SCAN's elastic constants, Slack's was typically off by a factor of 2.6, either way. The ground state's own program gives the stresses. Our own scripts fit the elastic constants to them, and apply the published formulas."}, "structure": {"cell": {"a": 6.269, "b": 7.764, "c": 8.149}, "sites": [["Zn", "8c", 0.0425, 0.1071, 0.1267], ["Sb", "8c", 0.1418, 0.5835, 0.89]], "relaxed_in": "rev-vdW-DF2", "starting_structure": "a measured one from the Crystallography Open Database"}, "values": {"longitudinal_sound_speed_of_a_polycrystal_in_km/s": 3.73, "shear_sound_speed_of_a_polycrystal_in_km/s": 2.15, "Debye_mean_of_the_sound_speeds_in_km/s": 2.38, "highest_sound_speed_in_any_direction_in_km/s": 3.95, "lowest_sound_speed_in_any_direction_in_km/s": 1.75, "acoustic_impedance_of_a_polycrystal_in_MRayl": 23.4, "Debye_temperature_from_the_elastic_constants_in_K": 243, "least_lattice_thermal_conductivity_at_300_K_by_Cahill's_model_in_W/(m_K)": 0.5, "lattice_thermal_conductivity_at_300_K_by_Slack's_formula_in_W/(m_K)": 2.9}, "notes_on_the_results": {"notes": ["Sound, from the elastic constants by VASP's rev-vdW-DF2: in a polycrystal 3.73 km/s lengthwise and 2.15 in shear, from a bulk modulus of 48.8 GPa, a shear modulus of 29.0 GPa and a density of 6.27 g/cm³. Its acoustic impedance is 23.4 MRayl.", "The three waves' speeds in km/s are 3.59, 2.53 and 2.22 along a; 3.92, 2.22 and 1.75 along b; 3.75, 2.53 and 1.75 along c. Over all directions they range from 1.75 to 3.95.", "Debye temperature: 243 K, from a mean speed of 2.38 km/s, which is over the single crystal's directions and weights the slowest waves most.", "Cahill's model gives 0.50 W/(m K) at 300 K for the conductivity that its lattice would have as a glass, which is roughly the least that it could have.", "Slack's formula gives 2.9 W/(m K) at 300 K, for 16 atoms in the primitive cell and a Grüneisen parameter of 1.51, which is only guessed from Poisson's ratio, 0.25. No scattering of phonons was calculated."]}, "run_times": {"this_calculation": ["The learned potential PET-OMat, finite-difference Hessian to precondition DFT's relaxation, 6 runs (16 atoms): 12 to 14 s each on 4 vCPUs (Intel Xeon), summing to 79 s.", "VASP, rev-vdW-DF2 relaxation in a fixed cell for the elastic constants, 6 runs (16 atoms, 504 k-points): from 23 min (3 steps) to 50 min (4 steps) on 32 vCPUs, summing to 3.8 h.", "Together these used 121 vCPU-hours."]}}